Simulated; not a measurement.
{"material": "amorphous Si₅₂C₄₈ at 2.343 g/cm³", "family": "covalent amorphous films", "design": {"base": "Si", "second": "C", "second_percent": 48, "third": null, "third_percent": 0, "fourth": null, "fourth_percent": 0, "packing": 91}, "nominal_atomic_percent": {"C": 48.0, "Si": 52.0}, "method": "One cell of this glass, which learned potentials quenched from the melt and DFT then relaxed. One cell's values scatter about the glass's. Springs hindered gas molecules from forming while it was hot, and where there is Si they also hinder any O from bonding to C or H. The density is an input. So fast a quench leaves far more dangling bonds than a real film has, and the composition may really crystallise or unmix. VASP then calculated the cells in r²SCAN+rVV10 at one k-point, without spin. A cell counts as relaxed if no force is over 0.15 eV/Å. A learned potential proposes how the ions follow a strain or a field, and directions in which it slides are pinned. That can leave one cell's modulus a fifth too high. The moduli are Voigt's averages, an upper bound. Neighbours are counted within 0.4 Å of the sum of their covalent radii but not across four-membered rings, and their means are over the atoms other than hydrogen. The mean bond length averages each kind of bond's median, and leaves out bonds to hydrogen. The formation energy is from the elements' crystals and molecules, whose runs had their own cutoff and k-meshes, with no correction. The electrons' responses are plain r²SCAN's. The spectrum is of independent electrons on a finer mesh, with the empty bands raised by HSE06's shift. The index is at 633 nm, from ε∞ in a finite field, with that spectrum's dispersion. A defect's absorption can pull a cell's index below √ε∞.", "check_against_measurements": {"summary": "Against measurements on deposited films, at their measured densities, this method's mean error, and its root-mean-square error in a change, were: Young's modulus 15% high and 31% (9 cases, and 4 with no value); index 31% high and 76% (10 cases, and 7 with no value); dielectric constant κ 4% low and 23% (13 cases, and 1 with no value). Over amorphous materials of all sorts, they were 1% high and 2% for 50 bond lengths, and 1% high and 13% for 53 coordination numbers. The index did no better than predicting no change. No formation energy or thermal conductivity was compared.", "properties": {"Young's modulus": {"bar": "missed, with an error in a change of 31%, against a bar of 22% and 143% for predicting no change", "least_change_taken_as_resolved": "37%"}, "dielectric constant κ": {"bar": "missed, with an error in a change of 23%, against a bar of 15% and 40% for predicting no change", "least_change_taken_as_resolved": "27%"}, "mean bond length": {"bar": "missed, with an error in a change of 2.7% among films, against a bar of 2% and 22% for predicting no change", "least_change_taken_as_resolved": "4%"}, "mean coordination number": {"bar": "missed, with an error in a change of 13% (15% among films), against a bar of 10% and 69% for predicting no change", "least_change_taken_as_resolved": "17%"}}, "failed": {"refractive index": "an error in a change of 76%, against a bar of 3.5% and 18% for predicting no change"}}, "atoms_in_the_cell": {"C": 48, "Si": 52}, "density_g_per_cm3": 2.343, "youngs_modulus_gpa": 183.523, "mean_coordination": 3.78, "mean_bond_length_angstrom": 1.931, "formation_energy_ev_per_atom": 0.286, "pressure_gpa": -7.86, "bulk_modulus_gpa": 89.27, "shear_modulus_gpa": 79.285, "failures": [], "structure_from_the_learned_potential": {"cubic_cell_side_angstrom": 11.302, "positions_angstrom": {"C": [[4.145, 8.356, 8.197], [2.408, 10.455, 2.437], [5.273, 10.011, 1.306], [3.319, 2.765, 4.13], [6.626, 11.077, 9.568], [10.156, 8.571, 8.891], [1.817, 4.997, 2.191], [7.77, 10.924, 0.714], [9.468, 2.919, 3.704], [6.784, 10.914, 6.377], [5.463, 1.365, 2.11], [0.412, 8.649, 6.16], [6.199, 2.843, 4.872], [7.964, 5.205, 4.255], [9.493, 6.635, 6.698], [4.171, 4.66, 6.412], [10.344, 11.266, 2.285], [9.784, 0.338, 10.363], [6.877, 7.297, 2.066], [5.173, 5.857, 9.168], [6.971, 8.357, 7.936], [0.892, 2.034, 2.865], [10.864, 3.054, 9.044], [4.869, 5.416, 3.443], [1.357, 0.123, 4.85], [11.132, 5.792, 4.584], [6.2, 8.199, 10.851], [11.264, 0.173, 7.706], [7.196, 4.61, 7.419], [9.917, 5.661, 1.926], [0.273, 2.811, 5.976], [9.373, 8.351, 3.819], [4.558, 11.12, 4.191], [3.753, 7.608, 2.185], [2.68, 6.854, 4.818], [5.827, 8.255, 4.764], [7.405, 10.262, 3.519], [10.761, 5.909, 7.399], [11.267, 5.912, 10.493], [4.29, 5.381, 0.326], [7.677, 5.479, 10.923], [7.226, 3.907, 1.973], [10.212, 3.198, 0.717], [8.769, 2.027, 6.7], [9.819, 11.286, 5.232], [0.73, 7.77, 2.506], [9.546, 8.419, 0.611], [3.33, 8.452, 7.273]], "Si": [[7.756, 0.821, 10.61], [2.653, 5.491, 6.089], [10.212, 7.622, 2.214], [7.701, 7.337, 0.345], [2.853, 10.405, 4.447], [0.881, 0.14, 2.933], [6.346, 7.434, 6.376], [0.246, 7.673, 7.852], [10.638, 7.786, 10.548], [8.471, 0.205, 6.531], [2.258, 8.446, 5.73], [4.622, 4.059, 4.77], [2.166, 3.284, 2.763], [6.651, 11.066, 2.079], [5.658, 7.704, 9.134], [3.559, 5.909, 10.105], [1.269, 6.336, 3.524], [8.242, 5.376, 9.066], [9.907, 1.994, 5.25], [6.657, 5.568, 2.848], [9.283, 10.372, 3.722], [6.932, 10.25, 8.022], [7.94, 5.799, 6.029], [3.623, 5.706, 1.934], [1.55, 1.992, 4.816], [4.193, 11.102, 2.222], [0.035, 4.963, 0.896], [5.318, 8.171, 1.284], [9.532, 10.522, 0.681], [11.012, 1.984, 7.618], [8.667, 7.556, 8.185], [6.314, 2.674, 0.803], [7.422, 8.36, 3.534], [10.014, 10.629, 8.725], [7.289, 3.012, 6.52], [2.203, 8.648, 2.136], [6.371, 10.058, 11.033], [7.636, 3.403, 3.721], [0.106, 10.662, 6.064], [4.953, 1.643, 3.929], [5.468, 5.408, 7.398], [10.492, 4.885, 9.033], [6.076, 10.21, 4.883], [4.371, 7.18, 3.985], [10.394, 2.08, 2.3], [1.482, 7.008, 9.824], [10.336, 2.14, 10.455], [9.749, 4.934, 3.647], [0.39, 4.816, 6.102], [5.828, 4.855, 10.779], [8.692, 4.522, 0.943], [10.384, 7.511, 5.234]]}}, "structure_relaxed_by_dft": {"cubic_cell_side_angstrom": 11.302, "positions_angstrom": {"C": [[4.13, 8.362, 8.212], [2.398, 10.452, 2.42], [5.271, 9.996, 1.306], [3.31, 2.783, 4.114], [6.643, 11.017, 9.562], [10.148, 8.579, 8.874], [1.811, 4.991, 2.18], [7.766, 10.93, 0.723], [9.471, 2.914, 3.73], [6.785, 10.881, 6.372], [5.454, 1.386, 2.081], [0.416, 8.653, 6.152], [6.174, 2.848, 4.88], [7.949, 5.198, 4.246], [9.496, 6.619, 6.684], [4.146, 4.589, 6.456], [10.337, 11.277, 2.292], [9.757, 0.378, 10.357], [6.886, 7.29, 2.07], [5.16, 5.838, 9.18], [6.951, 8.328, 7.941], [0.898, 2.035, 2.852], [10.968, 3.056, 9.048], [4.869, 5.416, 3.447], [1.357, 0.11, 4.838], [11.125, 5.781, 4.585], [6.192, 8.176, 10.864], [0.091, 0.163, 7.734], [7.164, 4.64, 7.43], [9.908, 5.679, 1.934], [0.309, 2.812, 5.977], [9.357, 8.361, 3.827], [4.555, 11.133, 4.157], [3.743, 7.609, 2.196], [2.675, 6.831, 4.826], [5.821, 8.266, 4.742], [7.41, 10.275, 3.523], [10.771, 5.92, 7.391], [11.253, 5.927, 10.489], [4.282, 5.367, 0.331], [7.691, 5.469, 10.924], [7.226, 3.903, 1.968], [10.224, 3.218, 0.723], [8.688, 2.039, 6.686], [9.826, 11.292, 5.266], [0.72, 7.769, 2.51], [9.559, 8.443, 0.612], [3.331, 8.468, 7.266]], "Si": [[7.726, 0.806, 10.605], [2.661, 5.435, 6.058], [10.194, 7.633, 2.223], [7.695, 7.309, 0.343], [2.854, 10.408, 4.409], [0.868, 0.141, 2.939], [6.322, 7.426, 6.359], [0.231, 7.687, 7.842], [10.621, 7.799, 10.538], [8.467, 0.21, 6.571], [2.255, 8.45, 5.712], [4.637, 4.063, 4.781], [2.155, 3.293, 2.768], [6.643, 11.054, 2.082], [5.66, 7.689, 9.153], [3.559, 5.929, 10.128], [1.255, 6.324, 3.515], [8.241, 5.366, 9.051], [9.896, 2.0, 5.325], [6.65, 5.569, 2.851], [9.281, 10.388, 3.744], [6.871, 10.211, 7.998], [7.936, 5.822, 6.006], [3.626, 5.708, 1.947], [1.551, 1.971, 4.79], [4.192, 11.1, 2.209], [0.032, 4.988, 0.908], [5.324, 8.159, 1.293], [9.529, 10.528, 0.678], [11.268, 1.956, 7.655], [8.666, 7.549, 8.186], [6.346, 2.665, 0.766], [7.415, 8.376, 3.53], [10.0, 10.69, 8.668], [7.241, 3.028, 6.525], [2.194, 8.646, 2.127], [6.398, 10.034, 11.054], [7.636, 3.397, 3.728], [0.125, 10.67, 6.077], [4.94, 1.66, 3.908], [5.434, 5.46, 7.378], [10.505, 4.874, 9.023], [6.081, 10.219, 4.872], [4.378, 7.181, 3.988], [10.389, 2.084, 2.32], [1.485, 7.026, 9.82], [10.386, 2.161, 10.459], [9.734, 4.933, 3.646], [0.385, 4.81, 6.103], [5.834, 4.847, 10.79], [8.702, 4.517, 0.958], [10.378, 7.509, 5.228]]}}, "run_times": ["melt and quenches on learned NEPs in LAMMPS, and an anneal on PET-MAD-S 1.6, 6 runs (100 atoms): 2,291 to 4,626 s each on 4 vCPUs (AMD EPYC, Intel Xeon).", "r²SCAN+rVV10 relaxation in VASP, 6 runs (100 atoms): 429 to 1,365 s each on 16 vCPUs (AMD EPYC).", "r²SCAN response to a field in VASP, 3 runs (100 atoms): 940 to 1,481 s each on 16 vCPUs (AMD EPYC, Intel Xeon).", "a step, with no result: 10,833 s on 16 vCPUs (AMD EPYC).", "r²SCAN+rVV10 elastic constants in VASP, 6 runs (100 atoms): 565 to 2,413 s each on 16 vCPUs (AMD EPYC, Intel Xeon).", "HSE06 levels in VASP, 4 runs (100 atoms): 91 to 1,479 s each on 16 vCPUs (AMD EPYC, Intel Xeon).", "r²SCAN optical spectrum in VASP, 4 runs (100 atoms): 304 to 652 s each on 16 vCPUs (AMD EPYC).", "r²SCAN+rVV10 force constants in VASP, 2 runs (100 atoms): 458 to 552 s each on 16 vCPUs (Intel Xeon).", "r²SCAN response to a field in VASP, with no result: 96 s on 16 vCPUs (AMD EPYC)."]}